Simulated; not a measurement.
{"formula": "KIn5Te8", "space_group": "C2/m", "property": "relaxed structure and formation energy", "method": {"name": "r²SCAN+rVV10", "program": "dft"}, "notes": ["A learned potential took the relaxation's first steps, and DFT finished it. No distortion of lower symmetry was looked for, except any that an order of spins or orbitals brings, so the crystal may be unstable against one.", "The values with spin–orbit coupling rest on a further run, with no atom moved. All the others leave it out.", "The hull is built from a list of measured and predicted phases of these elements, in the same method. Most of those were relaxed by a learned potential and then loosely by DFT, which in a few left the potential's cell as it was.", "A label such as In1 counts that element's sites, in the structure's order.", "The formation energy is relative to bcc K, fcc In and trigonal Te.", "Our list of phases has no other structure of this formula, so none was compared.", "Without spin–orbit coupling, a narrow gap in r²SCAN+rVV10 of a compound of Sb, Te, Hg or Tl can be too wide as well as too narrow."], "caution": "Some of these results are doubtful; see the notes after them.", "values": {"formation_energy_eV_per_atom": -0.516, "energy_above_hull_meV_per_atom": 35, "cohesive_energy_eV_per_atom": 2.96, "band_gap_eV": 0.6, "gap_is_direct": false, "least_direct_gap_eV": 0.68, "density_g_per_cm3": 5.68, "volume_Å3_per_atom": 34.14, "magnetic_order": "none", "formation_energy_with_spin_orbit_eV_per_atom": -0.513, "band_gap_with_spin_orbit_eV": 0.58, "least_direct_gap_with_spin_orbit_eV": 0.65, "dimensions_of_bonding": 3, "is_polar": false, "nearest_neighbours_Å": {"In–Te": 2.74, "K–Te": 3.49}, "neighbours": {"K": "8 Te (4 at 3.49 and 4 at 4.12 Å) [distorted KTe₈ cube; 2 more Te at 4.83 Å]", "In1": "6 Te (4 at 2.97 and 2 at 3.03 Å) [InTe₆ octahedron]", "In2": "4 Te (1 at 2.74, 1 at 2.80 and 2 at 2.83 Å) [InTe₄ tetrahedron, angles 98 to 125°]", "In3": "6 Te (5 at 2.87 to 2.99 and 1 at 3.55 Å)", "Te1": "4 In (1 at 2.80, 2 at 2.97 and 1 at 3.55 Å)", "Te2": "3 In (1 at 2.74 and 2 at 2.96 Å)", "Te3": "3 In (1 at 2.87 and 2 at 2.99 Å) and 2 K at 4.12 Å", "Te4": "3 In (2 at 2.83 and 1 at 3.03 Å) and 2 K at 3.49 Å"}, "shortest_distances_of_other_pairs_Å": {"In–In": 3.9}, "lowest_mixture_of_other_formulas": [{"formula": "In2Te3", "space_group": "Cc", "share_of_atoms": 0.714, "formation_energy_eV_per_atom": -0.42, "structure_is_from": "our own calculations"}, {"formula": "KInTe2", "space_group": "I4/mcm", "share_of_atoms": 0.286, "formation_energy_eV_per_atom": -0.881, "structure_is_from": "the Materials Project"}], "energy_above_that_mixture_meV_per_atom": 35}, "structure": {"cell": {"a": 21.483, "b": 4.266, "c": 10.588, "beta": 99.93}, "sites": [["K", "2a", 0, 0, 0], ["In", "2d", 0, 0.5, 0.5], ["In", "4i", 0.1304, 0, 0.3747], ["In", "4i", 0.2293, 0, 0.8441], ["Te", "4i", 0.0891, 0, 0.6114], ["Te", "4i", 0.2543, 0, 0.3418], ["Te", "4i", 0.3402, 0, 0.0396], ["Te", "4i", 0.4442, 0, 0.7443]], "relaxed_in": "r²SCAN+rVV10", "before_relaxation": {"source": "a guess, made by putting other elements into another crystal's structure, and relaxing or resizing it with learned potentials", "space_group": "C2/m", "cell": {"a": 21.589, "b": 4.249, "c": 10.959, "beta": 99.37}, "sites": [["K", "2a", 0, 0, 0], ["In", "2d", 0, 0.5, 0.5], ["In", "4i", 0.1264, 0, 0.3628], ["In", "4i", 0.2311, 0, 0.8483], ["Te", "4i", 0.091, 0, 0.5986], ["Te", "4i", 0.2504, 0, 0.3315], ["Te", "4i", 0.3394, 0, 0.0413], ["Te", "4i", 0.4494, 0, 0.7474]]}}, "notes_on_the_results": {"notes": ["With a gap as narrow as this crystal's, r²SCAN+rVV10 can put the wrong valley lowest, as it does in Ge.", "Through its 6 Te, In1 shares edges with 6 In, and corners with 4 In (In–Te–In 133°). Through its 4 Te, In2 shares edges with 2 In, and corners with 5 In (In–Te–In 98 to 108°). Through its 6 Te, In3 shares edges with 4 In, and corners with 5 In (In–Te–In 105 to 133°). That count leaves out K.", "No moments survive from a start with parallel spins.", "The band gap is indirect, from a point near k = (0.33, 0.18, −0.06) to the zone-boundary point k = (1, 0, 0). The least direct gap lies at the zone-boundary point k = (1, 0, 0). Here k is in the reciprocal axes of the conventional cell."], "on_the_method": {"known_error": "On compounds with a large volume per atom in our tests, it missed measured formation enthalpies by 0.06 eV per atom and volumes by 1.7% on average. Its competing phases and elements may have used any of our builds. Put on one zero, their energies agreed within 0.13 meV per atom in nine of ten, but about one magnetic run in fifty ended in another state."}}, "run_times": {"relaxation_and_ground_state": ["The learned potential PET-MAD, first guess at the structure, which DFT may not use (14 atoms): 13 s on 4 vCPUs (AMD EPYC).", "r²SCAN+rVV10 single point, 2 runs (14 atoms, 24 k-points): 13 s and 33 s (spin-polarised) on 4 vCPUs (Intel Xeon).", "r²SCAN+rVV10 single point (14 atoms, 96 k-points): 15 s on 16 vCPUs (Intel Xeon).", "r²SCAN+rVV10 relaxation (14 atoms, 60 k-points, 10 steps): 42 s on 16 vCPUs (Intel Xeon).", "r²SCAN+rVV10 single point with band energies, 3 runs (14 atoms, 60 k-points): from 16 s (bands at 15 k-points) to 31 s (bands at 109 k-points) on 16 vCPUs (Intel Xeon), summing to 65 s.", "r²SCAN+rVV10+SOC single point with band energies (14 atoms, 24 k-points, bands at 10 k-points): 14 s on 16 vCPUs (AMD EPYC).", "Together these used 40 vCPU-minutes."]}}